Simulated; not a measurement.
{"formula": "BaSrMgSi2O7", "space_group": "P2_1", "property": "dielectric response", "method": {"name": "r²SCAN perturbation theory, at 0 K", "program": "dft", "known_error": "In our tests against measurements, in r²SCAN, electronic permittivities of main-group and closed-shell compounds were typically 4% too high (65 crystals), and static ones under 20 were 4% off (85, mostly measured at room temperature)."}, "notes": ["The indices and the reflectance, at normal incidence, hold well below the gap and above the vibrations, and the polarisability is by Clausius and Mossotti's relation. A single permittivity is a mean over directions, and the single index and the reflectance follow from the mean electronic permittivity. The principal indices are listed lowest first, and the birefringence is their spread.", "Tensors have x along a and y in the plane of a and b, and a Born tensor is that of the atom at its site's listed position, with a row for each direction of the field. An element's sites are numbered in the structure's order.", "The listed frequencies are harmonic, at Γ and transverse, with each degenerate set given once. Stability away from Γ wasn't calculated.", "The static permittivity is for a cell that keeps its shape, so it leaves out any part from a piezoelectric strain.", "The remaining notes are on the crystal's structure and ground state.", "The gap in r²SCAN is typically 20 to 30% too narrow, by our tests."], "values": {"static_permittivity": 7.86, "electronic_permittivity": 2.77, "ionic_permittivity": 5.09, "refractive_index": 1.67, "principal_refractive_indices": [1.657, 1.659, 1.679], "birefringence": 0.022, "reflectance_below_the_gap": 0.062, "electronic_polarisability_Å3_per_formula_unit": 15.4, "static_permittivity_tensor": [[7.1, 0, -0.07], [0, 8.38, 0], [-0.07, 0, 8.1]], "electronic_permittivity_tensor": [[2.82, 0, 0], [0, 2.75, 0], [0, 0, 2.75]], "born_charges_e": [{"site": "Ba", "mean": 2.6, "tensor": [[2.72, 0.04, -0.04], [0.14, 2.54, -0.41], [-0.14, -0.37, 2.55]]}, {"site": "Sr", "mean": 2.43, "tensor": [[2.56, -0.02, 0.02], [-0.12, 2.34, -0.29], [0.12, -0.31, 2.39]]}, {"site": "Mg", "mean": 1.98, "tensor": [[1.57, 0, 0.03], [0.01, 2.18, 0.01], [0, -0.02, 2.18]]}, {"site": "Si1", "mean": 2.88, "tensor": [[3.05, -0.05, -0.02], [0.04, 2.77, -0.1], [0, -0.12, 2.81]]}, {"site": "Si2", "mean": 2.89, "tensor": [[3.13, 0.02, -0.09], [0, 2.77, -0.11], [0.04, -0.1, 2.75]]}, {"site": "O1", "mean": -1.86, "tensor": [[-2.39, 0, -0.04], [-0.03, -1.63, -0.15], [-0.09, -0.13, -1.56]]}, {"site": "O2", "mean": -1.81, "tensor": [[-2.33, 0.04, -0.02], [0.09, -1.5, -0.11], [0.01, -0.12, -1.62]]}, {"site": "O3", "mean": -1.77, "tensor": [[-1.65, 0.02, -0.11], [0.02, -1.65, -0.1], [-0.21, -0.18, -2.0]]}, {"site": "O4", "mean": -1.8, "tensor": [[-1.68, -0.13, 0.05], [-0.22, -1.99, -0.16], [0.06, -0.09, -1.71]]}, {"site": "O5", "mean": -1.79, "tensor": [[-1.67, 0.12, 0.02], [0.17, -2.02, -0.17], [0, -0.08, -1.68]]}, {"site": "O6", "mean": -1.82, "tensor": [[-1.69, -0.03, 0.14], [-0.06, -1.72, -0.07], [0.18, -0.17, -2.04]]}, {"site": "O7", "mean": -1.94, "tensor": [[-1.63, 0.04, 0.05], [0.05, -2.09, 0.79], [0.03, 0.79, -2.09]]}], "infrared_active_frequencies_cm-1": [70, 82, 87, 99, 102, 109, 122, 128, 134, 134, 152, 154, 162, 167, 167, 188, 190, 196, 198, 201, 206, 208, 221, 224, 239, 250, 255, 283, 291, 301, 316, 317, 347, 349, 361, 380, 380, 425, 443, 450, 450, 463, 463, 470, 473, 492, 493, 550, 553, 573, 581, 584, 593, 640, 657, 832, 832, 895, 896, 905, 914, 916, 962, 963, 972, 981, 982, 994, 995], "permittivity_that_each_adds": [0.0, 0.05, 0.08, 0.0, 0.02, 0.04, 0.25, 0.48, 0.63, 0.13, 0.0, 0.48, 0.0, 0.0, 0.03, 0.42, 0.02, 0.04, 0.14, 0.21, 0.32, 0.0, 0.15, 0.04, 0.0, 0.0, 0.1, 0.0, 0.05, 0.0, 0.0, 0.0, 0.02, 0.02, 0.0, 0.12, 0.13, 0.0, 0.02, 0.17, 0.16, 0.07, 0.04, 0.01, 0.03, 0.01, 0.0, 0.01, 0.01, 0.0, 0.02, 0.0, 0.09, 0.0, 0.01, 0.05, 0.04, 0.0, 0.01, 0.02, 0.08, 0.06, 0.01, 0.01, 0.0, 0.14, 0.0, 0.01, 0.01], "other_optical_frequencies_cm-1": [], "highest_polar_longitudinal_frequency_cm-1": 1064}, "structure": {"cell": {"a": 5.275, "b": 8.122, "c": 8.126, "beta": 90.91}, "sites": [["Ba", "2a", 0.0131, 0, 0.0881], ["Sr", "2a", 0.0042, 0.6662, 0.4162], ["Mg", "2a", 0.4979, 0.8335, 0.747], ["Si", "2a", 0.4446, 0.4708, 0.6016], ["Si", "2a", 0.4562, 0.1952, 0.8767], ["O", "2a", 0.2397, 0.6911, 0.1273], ["O", "2a", 0.2513, 0.9727, 0.4045], ["O", "2a", 0.2953, 0.4111, 0.4347], ["O", "2a", 0.3109, 0.0274, 0.8189], ["O", "2a", 0.3122, 0.642, 0.6613], ["O", "2a", 0.3357, 0.2551, 0.0503], ["O", "2a", 0.3492, 0.3333, 0.7404]], "relaxed_in": "r²SCAN", "starting_structure": "a calculated one from the Materials Project"}, "ground_state": {"method": "r²SCAN", "program": "dft", "energy_above_hull_meV_per_atom": 1, "magnetic_order": "none"}, "notes_on_the_results": {"notes": ["Of the 5.09 that the ions add to the mean permittivity, 0.63 comes from the vibration at 134 cm⁻¹ (kinetic energy 43% O, 19% Sr, 16% Ba and 13% Si), 0.48 from that at 154 cm⁻¹ (49% Sr, 24% O and 17% Ba) and 0.48 from that at 128 cm⁻¹ (43% Ba, 25% O and 19% Sr). The lowest vibration that adds 0.1 or more is at 122 cm⁻¹ (60% Sr, 24% Ba and 11% O), and adds 0.25. The polar vibrations' mean frequency, weighted by what each adds and taken over inverse squares, is 173 cm⁻¹.", "The lowest optical vibration's kinetic energy is 60% Ba and 33% Sr, and the highest one's 78% O and 21% Si."]}, "run_times": {"this_property": ["r²SCAN DFPT Γ-point phonons, permittivity and Born charges with their ground state (24 atoms, 24 k-points, further k-points of its own for the field's response): 59 s on 16 vCPUs (AMD EPYC)."]}}